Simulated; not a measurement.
{"formula": "Y2RuPd", "space_group": "P4/mmm", "property": "plasma frequency and Fermi velocity", "method": {"name": "r²SCAN", "program": "The DFT code and BoltzTraP2 26.3.1", "known_error": "In our tests on 28 metals, its plasma frequencies missed the measured ones by 13% in the median and were mostly too high, most of all in the magnets Fe and FeSn, at 1.7 and 2.6 times the measured."}, "notes": ["BoltzTraP2 interpolated the bands from 3990 irreducible k-points. The sums over the Fermi surface are at 300 K, without spin–orbit coupling. The plasma frequency is Drude's, unscreened. All electrons are taken to have one mean free path λ, which isn't calculated. Correlations that make electrons heavier are left out."], "caution": "The crystal's structure or ground state is in some doubt; see the notes after the results.", "values": {"plasma_frequency_eV": 3.65, "rms_fermi_velocity_1e5_m_per_s": 5.34, "resistivity_times_mean_free_path_1e-16_ohm_m2": 21.5, "lowest_plasma_frequency_eV": 2.6, "highest_plasma_frequency_eV": 5.14, "resistivity_times_mean_free_path_along_best_axis_1e-16_ohm_m2": 10.8, "resistivity_times_mean_free_path_along_worst_axis_1e-16_ohm_m2": 42.5}, "structure": {"cell": {"a": 3.442, "c": 6.897}, "sites": [["Y", "2g", 0, 0, 0.2394], ["Ru", "1c", 0.5, 0.5, 0], ["Pd", "1d", 0.5, 0.5, 0.5]], "relaxed_in": "r²SCAN", "starting_structure": "a calculated one from the Open Quantum Materials Database"}, "ground_state": {"method": "r²SCAN", "program": "dft", "energy_above_hull_meV_per_atom": 0, "magnetic_order": "none"}, "notes_on_the_results": {"notes": ["The plasma frequency is 2.60 eV in the ab plane and 5.14 along c, with a root mean square of 3.65. On their own k-mesh, these sums have 0.36 states per eV and atom at the Fermi level.", "The resistivity times λ is 42.5 × 10⁻¹⁶ Ω m² in the ab plane and 10.8 along c, with a harmonic mean of 21.5.", "The remaining notes are on the crystal's structure and ground state.", "Learned potentials relaxed some other structures of this formula and put them higher, and DFT didn't calculate them, so one may still be lower."]}, "run_times": {"this_property": ["r²SCAN single point with band energies, 7 runs (4 atoms, 512 k-points): from 10 s (bands at 105 k-points) to 17 s (bands at 550 k-points) on 4 vCPUs (AMD EPYC), summing to 96 s.", "r²SCAN single point with band energies, 3 runs (4 atoms, 512 k-points): from 11 s (bands at 1,470 k-points) to 13 s (bands at 1,995 k-points) on 16 vCPUs (AMD EPYC), summing to 37 s.", "BoltzTraP2, band interpolation and Boltzmann transport, 4 runs (4 atoms, 4 bands): from 8 s (105 irreducible k-points) to 20 s (1,470 irreducible k-points) on 4 vCPUs (AMD EPYC), summing to 48 s.", "BoltzTraP2, band interpolation and Boltzmann transport (4 atoms, 4 bands, 3,990 irreducible k-points): 1.9 min on 32 vCPUs (AMD EPYC).", "Together these used 81 vCPU-minutes."]}}